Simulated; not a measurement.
{"formula": "TiO2", "space_group": "P4_2/mnm", "property": "point defect", "of": {"defect": "interstitial O"}, "method": {"name": "r²SCAN supercell at one k-point, searched from several starting structures in PBEsol, corrected for its size, and set against HSE06's band edges, with the energies of the states that are stable or nearly so from a larger supercell of 192 atoms", "program": "VASP 6.6.1, with our DFT code for the band edges and the permittivity, and pydefect 0.10.1 for the correction", "known_error": "This sort of defect wasn't checked systematically, but donors' levels deeper than 0.1 eV were 0.4 eV from measured ones on average, and anion vacancies' 0.6 eV; formation energies were 0.5 eV off for Schottky and Frenkel pairs, nearly all in halides, and a like calculation of neutral oxygen vacancies was 0.8 eV off; those tests had no larger supercell."}, "notes": ["Charges from 0 to −2 were calculated, in a supercell of 78 atoms whose images lie 9.7 Å apart. There, at one mean-value k-point, away from Γ, VASP relaxed eleven defect structures with PBEsol, and then, with r²SCAN, the best at each charge that the defect held. A relaxation stops, often at its first step in the second functional, once it is predicted to gain under 4 meV more in the first or 8 meV in the second, and that gain is counted. One that runs out of steps may have up to 50 meV left. The size correction (after Kumagai and Oba) uses a static permittivity of over 200.", "Only the nearest neighbours are listed, so longer bonds may be left out. In such a compound of Ti, HSE06's gap may be too wide as well as too narrow, and the levels' depths err with it. The edges' error also passes into the formation energies of charged states, and of those with a shallow or localised carrier.", "The remaining notes are on the crystal's structure and ground state.", "A real form can lie above another if it is made at high pressure or temperature. DFT can also misrank two forms, as r²SCAN puts rutile above anatase, and hcp Co above bcc.", "The gap in r²SCAN is typically 20 to 30% too narrow, by our tests."], "caution": "Some of these results are doubtful; see the notes after them.", "values": {"host_band_gap_eV": 3.38, "stable_charges": [0, -2], "further_charges_may_be_stable": true, "transition_levels": [{"charges": "0/-2", "above_valence_band_eV": 1.74, "below_conduction_band_eV": 1.65}], "formation_energy_with_fermi_level_at_valence_band_top_eV": {"0": 3.24, "-2": 6.72}, "formation_energy_with_fermi_level_in_mid_gap_eV": 3.24, "growth_for_these_energies": {"favours_the_defect": "most", "chemical_potentials_from_elements_at_0_K_eV": {"O": -1.1}, "in_equilibrium_with": ["O₂ gas at 1000 K and 1 bar"]}, "opposite_growth": {"chemical_potentials_from_elements_at_0_K_eV": {"O": -3.72}, "in_equilibrium_with": ["solid Ti₈O₁₅ from the Materials Project"], "adds_to_formation_energy_eV": 2.62}}, "structure": {"cell": {"a": 4.597, "c": 2.954}, "sites": [["Ti", "2a", 0, 0, 0], ["O", "4f", 0.3046, 0.3046, 0]], "relaxed_in": "r²SCAN", "starting_structure": "a measured one from the Crystallography Open Database"}, "ground_state": {"method": "r²SCAN", "program": "our DFT code", "energy_above_hull_meV_per_atom": 14, "magnetic_order": "none"}, "notes_on_the_results": {"notes": ["Aligned by the mean electrostatic potential, HSE06's valence-band top lies 0.62 eV below r²SCAN's, and its conduction-band bottom 0.57 eV above r²SCAN's, whose gap is 2.19 eV with the supercell's settings. Unless it is said below, a deep level stays put while those edges move, so its depth changes by that edge's shift.", "With r²SCAN, VASP also relaxed the states that are stable or nearly so in a larger supercell, of 192 atoms whose images lie 13.0 Å apart, and corrected them likewise. That changed their energies by +0.01 eV at 0 and +0.12 eV at −2. The results include those changes, while the structures and any other state's energy are the first cell's. Counting from the valence-band top, the first cell alone gave (0/−2) at 1.68 eV.", "The level (0/−2) takes more than one electron at once (negative U), and there the charge −1 lies 1.12 eV higher with its hole self-trapped (and its self-interaction taken out).", "At a charge of −2, it has 4 Ti at 2.05 to 2.11 Å and 4 O at 2.11 to 2.48 Å, and one O atom has moved 1.1 Å away from it. At a charge of 0, it has 1 O at 1.46 Å, and one O atom has moved 0.7 Å away from it.", "From its element at 0 K, whatever else that would form, it costs 1.10 eV less.", "No run was made at a positive charge, since the search stops where PBEsol shows no level of the defect's own for more holes, so such a state isn't ruled out.", "These further numbers aren't settled. The distortion that traps the hole costs 1.22 eV, so that its light would peak at 1.55 eV.", "With the Fermi level at the valence-band top, the formation energy is 6.10 eV at a charge of −1. By these runs that charge is never stable.", "O₂ is taken as no richer than at 1000 K and 1 bar, and all else is at 0 K. With the Fermi level less than 0.02 eV below the conduction-band bottom its energy is below zero, so it would form until it had pushed the Fermi level back.", "The remaining notes are on the crystal's structure and ground state.", "The crystal lies 14 meV per atom above another structure of this formula, a measured one (COD 7206075) in space group I4_1/amd."]}, "run_times": {"this_property": ["Our DFT code, r²SCAN single point (6 atoms, 144 k-points): 5 s on 4 vCPUs (AMD EPYC).", "Our DFT code, HSE06 single point with band energies (6 atoms, 200 k-points, bands at 3 k-points): 17 s on 16 vCPUs (AMD EPYC).", "Our DFT code, r²SCAN single point with band energies (6 atoms, 490 k-points, bands at 4 k-points): 9 s on 4 vCPUs (Intel Xeon).", "Our DFT code, r²SCAN DFPT Γ-point phonons, permittivity and Born charges with their ground state (6 atoms, 216 k-points, 216-point k-mesh for the density and further k-points of its own for the field's response): 23 s on 4 vCPUs (AMD EPYC).", "Our DFT code, r²SCAN DFPT Γ-point phonons with their ground state (6 atoms, 882 k-points): 14 s on 16 vCPUs (AMD EPYC).", "pydefect, finite-size charge corrections, 14 runs: 2 to 4 s each on 4 vCPUs (Intel Xeon), summing to 35 s.", "Its runs, timed or not, include those on the perfect crystal, and any on an element, but not those behind its hull of competing phases."]}}